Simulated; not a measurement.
{"formula": "PbO", "space_group": "P4/nmm", "property": "point defect", "of": {"defect": "Li on Pb's site"}, "method": {"name": "r²SCAN+rVV10 supercell at one k-point, searched from several starting structures in PBEsol, corrected for its size, and set against HSE06's band edges, with the energies of the states that are stable or nearly so from a larger supercell of 100 atoms", "program": "VASP 6.6.1, with our DFT code for the band edges and the permittivity, and pydefect 0.10.1 for the correction", "known_error": "Twenty-four acceptors' levels were 0.26 eV from measured ones on average, and mostly too deep; formation energies were 0.5 eV off for Schottky and Frenkel pairs, nearly all in halides, and a like calculation of neutral oxygen vacancies was 0.8 eV off; those tests had no larger supercell, with which 21 acceptors' error fell from 0.22 to 0.16 eV."}, "notes": ["Charges from +1 to −1 were calculated, in a supercell of 48 atoms whose images lie 10.2 Å apart. There, at one mean-value k-point, away from Γ, VASP relaxed eight defect structures with PBEsol, and then, with r²SCAN+rVV10, the best at each charge that the defect held. A relaxation stops, often at its first step in the second functional, once it is predicted to gain under 4 meV more in the first or 8 meV in the second, and that gain is counted. One that runs out of steps may have up to 50 meV left. The size correction (after Kumagai and Oba) uses a static permittivity of 8.5 to 19.5 by axis.", "Only the nearest neighbours are listed, so longer bonds may be left out.", "The remaining notes are on the crystal's structure and ground state.", "The gap in r²SCAN+rVV10 is typically 20 to 30% too narrow, by our tests."], "caution": "Some of these results are doubtful; see the notes after them.", "values": {"host_band_gap_eV": 1.89, "stable_charges": [0, -1], "further_charges_may_be_stable": true, "transition_levels": [{"charges": "0/-1", "above_valence_band_eV": null, "below_conduction_band_eV": null}], "formation_energy_with_fermi_level_at_valence_band_top_eV": {"0": null, "-1": 1.45}, "formation_energy_with_fermi_level_in_mid_gap_eV": 0.5, "growth_for_these_energies": {"favours_the_defect": "most", "chemical_potentials_from_elements_at_0_K_eV": {"Li": -2.52, "Pb": -1.44}, "in_equilibrium_with": ["O₂ gas at 1000 K and 1 bar", "solid Li₄PbO₄ from the Materials Project"]}}, "structure": {"origin_choice": 2, "cell": {"a": 3.979, "c": 5.012}, "sites": [["Pb", "2c", 0.25, 0.25, 0.2363], ["O", "2a", 0.75, 0.25, 0]], "relaxed_in": "r²SCAN+rVV10", "starting_structure": "a measured one from the Crystallography Open Database"}, "ground_state": {"method": "r²SCAN+rVV10", "program": "our DFT code", "energy_above_hull_meV_per_atom": 0, "magnetic_order": "none"}, "notes_on_the_results": {"notes": ["Aligned by the mean electrostatic potential, HSE06's valence-band top lies 0.26 eV below r²SCAN+rVV10's, and its conduction-band bottom 0.13 eV above r²SCAN+rVV10's, whose gap is 1.50 eV with the supercell's settings. These values leave out spin–orbit coupling, which narrows the ground state's gap by 0.05 eV. Unless it is said below, a deep level stays put while those edges move, so its depth changes by that edge's shift.", "With r²SCAN+rVV10, VASP also relaxed the states that are stable or nearly so in a larger supercell, of 100 atoms whose images lie 12.9 Å apart, and corrected them likewise. That changed their energies by −0.01 eV at −1. The results include those changes, while the structures and any other state's energy are the first cell's. Counting from the valence-band top, the first cell alone gave (0/−1) not settled.", "The level (0/−1) isn't settled: at a charge of 0, no state was found that holds its hole, but with a calculated band mass of 4.4 free-electron masses that would be bound too tightly for a hydrogen-like model. It isn't known whether the defect can turn positive.", "At a charge of −1, it has 4 O at 2.04 Å, where Pb had 4 O at 2.32 Å, and lies 0.8 Å off the site.", "These further numbers aren't settled. With a calculated band mass of 4.4 free-electron masses, a hydrogen-like model would bind the hole at a charge of 0 by roughly 0.27 eV, though it doesn't hold for so tight an orbit.", "These numbers aren't settled, and are only for information. With the Fermi level at the valence-band top, the formation energy came out at 1.29 eV or less at a charge of 0. A bound isn't a run's energy, but that of the next charge with a weakly bound carrier added.", "With the Fermi level at the valence-band top, the formation energy is 2.10 eV at a charge of +1. By these runs that charge is never stable, and in a larger cell the defect may not keep it.", "O₂ is taken as no richer than at 1000 K and 1 bar, and all else is at 0 K. With the Fermi level less than 0.44 eV below the conduction-band bottom its energy is below zero, so it would form until it had pushed the Fermi level back."]}, "run_times": {"this_property": ["Our DFT code, r²SCAN single point, 2 runs (4 atoms): 4 s (108 k-points) and 4 s (490 k-points) on 4 vCPUs (Intel Xeon).", "Our DFT code, r²SCAN single point with band energies, 3 runs (4 atoms): from 3 s (108 k-points, bands at 89 k-points) to 5 s (216 k-points, bands at 4 k-points) on 4 vCPUs, summing to 12 s.", "Our DFT code, HSE06 single point with band energies (4 atoms, 108 k-points, bands at 1 k-point): 11 s on 16 vCPUs (AMD EPYC).", "Our DFT code, r²SCAN DFPT Γ-point phonons, permittivity and Born charges with their ground state (4 atoms, 192 k-points, further k-points of its own for the field's response): 22 s on 4 vCPUs (AMD EPYC).", "pydefect, finite-size charge corrections, 11 runs: 2 to 3 s each on 4 vCPUs, summing to 27 s.", "Its runs, timed or not, include those on the perfect crystal, and any on an element, but not those behind its hull of competing phases."]}}